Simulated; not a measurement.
{"formula": "Pr2CoTiO6", "space_group": "P2_1/c", "property": "electric field gradients and quadrupole couplings", "method": {"name": "r²SCAN+U (U = 2.3 eV on Co and 1.4 eV on Ti)", "program": "our DFT code", "known_error": "In our tests on 74 crystals, none a known magnet or with a U, 83 quadrupole couplings lay typically 10% from the measured ones, but small ones can be far off, and in four salts with nearly degenerate d orbitals Fe's Mössbauer splittings were mostly 1.6 to 3 times too large."}, "notes": ["The gradients are for atoms at rest. Vzz is the tensor's principal value of largest size. A coupling is the size of eQVzz/h, for the isotope's tabulated quadrupole moment Q (Stone, IAEA, INDC(NDS)-0833, 2021). A site's number counts its element's sites in the structure's order.", "The gradients are those of the magnetic state, whose order, uneven filling of the orbitals or slight distortion can give a site a gradient or an asymmetry that the structure's symmetry forbids. Where it makes a site's atoms differ, the largest is given. An NQR line leaves out the hyperfine field of that order, which would split it.", "Any hyperfine field from the 4f moments of Pr is left out.", "The remaining notes are on the crystal's structure and ground state.", "Pr is calculated as trivalent, with its 4f electrons held in the core, so their moment and levels are left out. Its PAW file is pslibrary's, regenerated with an added f projector that was set by agreement with VASP.", "Pr's filled 4f level can really lie above the anions' bands, and narrow the gap greatly.", "In our tests on oxides, the gap in r²SCAN with a U missed measured ones by 0.5 eV on average, and was about as often too wide as too narrow.", "r²SCAN+U can choose the wrong magnetic order, or give one to a crystal that really has none."], "caution": "Some of these results are doubtful; see the notes after them.", "structure": {"cell": {"a": 5.504, "b": 5.671, "c": 9.573, "beta": 125.03}, "sites": [["Pr", "4e", 0.2369, 0.0529, 0.7493], ["Co", "2a", 0, 0, 0], ["Ti", "2d", 0.5, 0, 0.5], ["O", "4e", 0.1707, 0.1983, 0.4555], ["O", "4e", 0.2554, 0.7163, 0.4516], ["O", "4e", 0.3459, 0.0251, 0.2583]], "relaxed_in": "r²SCAN+U (U = 2.3 eV on Co and 1.4 eV on Ti)", "starting_structure": "a calculated one from the Open Quantum Materials Database"}, "values": {"sites": {"Pr": {"Vzz_1e21_V_per_m2": null}, "Co": {"Vzz_1e21_V_per_m2": 10.5, "asymmetry": 0.3, "Vzz_axis": "at 60° to its shortest bond (to O)", "isotope": "59Co", "quadrupole_coupling_size_MHz": 106, "highest_NQR_line_MHz": 22.6}, "Ti": {"Vzz_1e21_V_per_m2": 0.77, "asymmetry": 0.82, "isotope": "49Ti", "quadrupole_coupling_size_MHz": 4.6, "highest_NQR_line_MHz": 0.915}, "O1": {"Vzz_1e21_V_per_m2": -1.99, "asymmetry": 0.79, "isotope": "17O", "quadrupole_coupling_size_MHz": 1.23, "highest_NQR_line_MHz": 0.337}, "O2": {"Vzz_1e21_V_per_m2": -2.13, "asymmetry": 0.95, "isotope": "17O", "quadrupole_coupling_size_MHz": 1.32, "highest_NQR_line_MHz": 0.351}, "O3": {"Vzz_1e21_V_per_m2": 2.06, "asymmetry": 0.67, "isotope": "17O", "quadrupole_coupling_size_MHz": 1.27, "highest_NQR_line_MHz": 0.356}}}, "ground_state": {"method": "r²SCAN+U", "program": "our DFT code", "energy_above_hull_meV_per_atom": 0, "magnetic_order_without_4f_moments": "antiferromagnetic"}, "notes_on_the_results": {"notes": ["In 10²¹ V/m², Vzz comes out as −10.6 (asymmetry 0.16) at Pr. That isn't given as a value, since the 4f electrons are frozen as a round shell, which leaves out their own gradient.", "By Löwdin's projections, Co's d orbitals hold 7.23 electrons, and dxy + dx²−y² − (dxz + dyz)/2 − dz² is +0.39, with z along the axis of Vzz. These counts move charge from anions to cations, so they compare only between sites with like neighbours, and to about 0.03 electron. A positive imbalance makes Vzz more positive, but uneven p orbitals, which aren't counted, often outweigh it.", "Where the asymmetry is near 1, Vzz's sign and axis say little.", "The remaining notes are on the crystal's structure and ground state.", "The electrons with a U may settle in several states, and this is the lowest that a search found in this cell."]}, "run_times": {"this_property": ["Our DFT code, r²SCAN+U single point with electric field gradients (40 atoms, 80 k-points, spin-polarised): 88 s on 16 vCPUs (AMD EPYC).", "Our DFT code, r²SCAN+U single point (40 atoms, 80 k-points, spin-polarised): 82 s on 16 vCPUs (AMD EPYC).", "Together these used 45 vCPU-minutes."]}}